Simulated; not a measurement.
{"formula": "LaPd3Ge2", "space_group": "C2/m", "property": "Bader charges", "method": {"name": "r²SCAN, with Bader's analysis of the density", "program": "our DFT code", "known_error": "In our tests on over 100 crystals, our DFT code's and VASP's mean charges of an element differed by 0.01 e in the median, and by about 0.3 e at most, in perchlorates, where our DFT code's match a calculation with all the electrons."}, "notes": ["Sites are numbered by element in the order of the structure's list, and are given only where an element's atoms differ by 0.05 e or more.", "A Bader charge is not an oxidation state: in a salt it's usually smaller, and in an alloy it also counts how the atoms share the space.", "Our own script averages the atoms' charges, and gives any maximum of the density on a bond between two like atoms of a non-metal or metalloid to those atoms.", "Electrons between the atoms, as in an electride, count as an atom's unless the density has a maximum there."], "values": {"mean_charges_e": {"La": 1.61, "Pd": -0.5, "Ge": -0.05}, "charges_of_unlike_sites_e": {"Pd1": -0.49, "Pd2": -0.49, "Pd3": -0.47, "Pd4": -0.56, "Pd5": -0.5, "Ge1": -0.01, "Ge2": 0.12, "Ge3": -0.25}, "mean_basin_volumes_Å3": {"La": 21.2, "Pd": 18.8, "Ge": 16.8}}, "structure": {"cell": {"a": 16.79, "b": 4.132, "c": 10.138, "beta": 108.45}, "sites": [["La", "2a", 0, 0, 0], ["La", "4i", 0.1542, 0, 0.6963], ["Pd", "2d", 0, 0.5, 0.5], ["Pd", "4i", 0.0445, 0, 0.3345], ["Pd", "4i", 0.2189, 0, 0.3924], ["Pd", "4i", 0.3212, 0, 0.0359], ["Pd", "4i", 0.3731, 0, 0.7994], ["Ge", "4i", 0.2001, 0, 0.1307], ["Ge", "4i", 0.3628, 0, 0.5507], ["Ge", "4i", 0.4661, 0, 0.2247]], "relaxed_in": "r²SCAN", "starting_structure": "a calculated one from the Alexandria database"}, "ground_state": {"method": "r²SCAN", "program": "our DFT code", "energy_above_hull_meV_per_atom": 0, "magnetic_order": "none"}, "run_times": {"this_property": ["Our DFT code, r²SCAN single point with Bader charges (18 atoms, 288 k-points): 24 s on 16 vCPUs (AMD EPYC)."]}}